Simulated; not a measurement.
{"formula": "CoI2", "space_group": "P-3m1", "property": "relaxed structure and ground state", "method": {"name": "BLYP", "program": "dft", "in_general": "The crystal is relaxed with density functional theory in a plane-wave PAW code, using BLYP, a GGA functional, with spin. DFT starts from a learned potential's guess (PET-MAD or PET-OMat) where that lies near the starting structure, and from the starting structure too where the guess goes far. A few collinear magnetic orders are tried wherever a moment survives, and the relaxation keeps the starting symmetry unless such an order lowers it. All this is at 0 K, for perfectly ordered crystals, without zero-point energy, spin–orbit coupling, a Hubbard U or long-range dispersion forces.", "caveats": ["Spin–orbit coupling, which is left out, may narrow or close this gap. In our tests on 207 iodides, pooled over methods from PBE and r²SCAN to hybrids and G₀W₀, it took 0.2 eV off the gap in the median, and up to 0.5."]}, "caution": "Some of these results are doubtful; see the notes after them.", "values": {"volume_Å3_per_atom": 56.65, "density_g_per_cm3": 3.06, "formation_energy_eV_per_atom": -0.042, "band_gap_eV": 0.31, "least_direct_gap_eV": 0.35, "magnetic_order": "antiferromagnetic", "net_spin_moment_μB_per_formula_unit": 0.0, "largest_atomic_spin_moment_μB": 2.36}, "structure": {"cell": {"a": 4.167, "c": 11.299}, "sites": [["Co", "1a", 0, 0, 0], ["I", "2d", "1/3", "2/3", 0.1367]], "relaxed_in": "BLYP", "starting_structure": "a calculated one from the Materials Project", "before_relaxation": {"space_group": "P-3m1", "cell": {"a": 3.892, "c": 6.634}, "sites": [["Co", "1a", 0, 0, 0], ["I", "2d", "1/3", "2/3", 0.2228]]}}, "notes_on_the_results": {"notes": ["Relaxed CoI₂: space group P-3m1, 3 atoms in the primitive cell, 56.65 Å³ per atom, 3.06 g/cm³", "Neighbours: Co has 6 I at 2.86 Å [CoI₆ octahedron, angles 86 to 94°]. I has 3 Co at 2.86 Å.", "The strongest bonds, judged by their lengths, form layers.", "DFT ends in this structure from a learned potential's guess, which lay near the starting structure.", "Formation energy: −0.042 eV per atom, from ferromagnetic hcp Co (space group P6_3/mmc) and solid I₂ (space group Cmce).", "Magnetism: antiferromagnetic, with no net moment. Spins are opposed in 2/3 of the Co–Co pairs at 4.17 Å. The moments within atomic spheres, whose radii are about 0.4 of each atom's shortest bond and so grow with it, are Co ±2.36, I ±0.05 μB.", "This is the lowest state found from 24 collinear starts. On one structure close to the final one, rougher runs with fewer k-points give the states these energies in meV per Co, by the share of Co–Co pairs that are opposed: this order (2/3 at 4.17 Å, 1/3 at 7.22 Å and all at 11.30 Å), −21; 2/3 at 4.17 Å, 2/3 at 7.22 Å and all at 11.30 Å, −12.1; 2/3 at 4.17 Å, 2/3 at 7.22 Å and none at 11.30 Å, −12.0; none at 4.17 Å, none at 7.22 Å and all at 11.30 Å, 0.0; parallel, 0. With each relaxed and with the full k-points, this state lies 19.9 meV per Co below parallel spins.", "The starting symmetry leaves electrons in a partly filled degenerate level, which this order's lower symmetry splits. Parallel spins weren't found with the same distortion, so the small difference between the two may hold more than a coupling of the spins, and isn't counted as one.", "This order strains the crystal by up to 0.3% and shifts atoms by up to 0.01 Å, which is averaged out in the structure above.", "Band gap (BLYP): 0.31 eV, indirect. The least direct gap is 0.35 eV. That is in the zone of the magnetic cell, which is 4 times as large as the crystal's primitive cell and folds its bands. Spin–orbit coupling, which is left out, may narrow or close this gap. In our tests on 207 iodides, pooled over methods from PBE and r²SCAN to hybrids and G₀W₀, it took 0.2 eV off the gap in the median, and up to 0.5."], "on_the_method": {"caveats": ["Its layers, chains or molecules are all but unbound in this functional, so its volume probably depends on where the relaxation stopped."]}}, "run_times": {"this_calculation": ["BLYP single point, 31 runs: from 1 s (3 atoms, 144 k-points, light settings) to 6.3 min (12 atoms, 64 k-points, spin-polarised, light settings) on 4 vCPUs, summing to 11 min.", "BLYP single point, 2 runs (12 atoms, 64 k-points, spin-polarised, light settings): 3.0 min and 3.9 min (cell with vacuum) on 16 vCPUs (Intel Xeon).", "BLYP relaxation, unconverged (3 atoms, 576 k-points, spin-polarised, 30 steps): 6.4 min on 4 vCPUs (Intel Xeon).", "BLYP relaxation, 2 runs (3 atoms, spin-polarised): 39 s (243 k-points, 12 steps) and 47 s (400 k-points, 3 steps) on 4 vCPUs.", "BLYP relaxation, 10 runs (spin-polarised): from 13 s (6 atoms, 60 k-points, cell with vacuum, 2 steps) to 5.3 min (12 atoms, 75 k-points, 20 steps) on 16 vCPUs, summing to 13 min.", "BLYP single point with band energies, 2 runs (12 atoms, 60 k-points, spin-polarised): 53 s (bands at 49 k-points) and 61 s (bands at 75 k-points) on 16 vCPUs (Intel Xeon).", "Together these used 7.1 vCPU-hours."]}}